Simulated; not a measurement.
{"formula": "Li3AmP2", "space_group": "P-3m1", "property": "band gap", "method": {"name": "HSE06, without phonons or spin–orbit coupling", "program": "our DFT code", "known_error": "We have no test on such magnets, and in our tests on four magnetic dioxides of actinides HSE06 missed the measured gap by 0.3 eV on average."}, "notes": ["Whether the gap is direct is judged in the zone of the magnetic cell, which is twice as large as the crystal's primitive cell and folds its bands.", "With americium this gap may depend on the code: in our one test, of its diiodide, VASP's was 0.4 eV narrower than our DFT code's.", "HSE06 with spin–orbit coupling isn't set up here for magnets.", "Spin–orbit coupling, which is left out, splits a partly filled f shell, and may change this gap markedly.", "The remaining notes are on the crystal's structure and ground state.", "Nearly all the compounds of Am from which the hull is built are copies of like elements' compounds, so a missing competing phase is likelier than usual.", "A partly filled 5f shell has several states in r²SCAN, and a calculation can end in one that is up to 0.1 eV per atom above the lowest, with another gap and another ranking of the magnetic orders. In our tests, r²SCAN's volumes for metals with moments on americium ran from 4 to 15% too large. In our tests against measurement, r²SCAN bound trivalent americium too weakly, by about 0.8 eV for each Am atom, and tetravalent by 0.4. So it can make americium divalent where it really isn't.", "The ground state's moments on americium are the spins alone, without the orbital moments that spin–orbit coupling brings. In trivalent americium, the usual kind, the orbital moment cancels the spin, so americium may really have no moment.", "DFT can miss strong correlation in the 5f bands of americium, so the real states at the Fermi level may be quite different.", "r²SCAN can give a metal moments that are too large, or that the real one lacks, and can choose the wrong order."], "caution": "The crystal's structure or ground state is in some doubt; see the notes after the results.", "values": {"band_gap_eV": 0.37, "gap_type": "indirect", "least_direct_gap_eV": 1.16, "band_gap_with_spin_orbit_eV": null}, "structure": {"cell": {"a": 4.158, "c": 6.681}, "sites": [["Li", "1a", 0, 0, 0], ["Li", "2d", "1/3", "2/3", 0.1439], ["Am", "1b", 0, 0, 0.5], ["P", "2d", "1/3", "2/3", 0.754]], "relaxed_in": "r²SCAN", "starting_structure": "a guess, made by putting other elements into another crystal's structure, with its cell estimated from like compounds, by learned potentials and a fit to DFT's volumes"}, "ground_state": {"method": "r²SCAN", "program": "our DFT code", "energy_above_hull_meV_per_atom": 0, "band_gap_eV": 0.0, "band_gap_with_spin_orbit_eV": 0.0, "magnetic_order": "antiferromagnetic", "kind_of_order_is_decided_in_this_method": false}, "notes_on_the_results": {"notes": ["The remaining notes are on the crystal's structure and ground state.", "The magnetic order is undecided, since the lowest states are too close to rank with confidence."]}, "run_times": {"this_property": ["Our DFT code, HSE06 single point with band energies, 2 runs (12 atoms, 98 k-points, bands at 7 k-points, spin-polarised): 7.2 to 12 min each on 16 vCPUs (Intel Xeon).", "Our DFT code, PBEsol+U single point, 2 runs (12 atoms, 36 k-points, spin-polarised): 5 to 7 s each on 4 vCPUs (Intel Xeon).", "Our DFT code, PBEsol+U search for the lowest filling of the orbitals (12 atoms, 36 k-points, spin-polarised, light settings): 8 s on 4 vCPUs (Intel Xeon).", "Together these used 5.2 vCPU-hours."]}}